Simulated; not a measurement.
{"formula": "Hf2ZnGe", "space_group": "P2_1/m", "property": "electric field gradients and quadrupole couplings", "method": {"name": "r²SCAN", "program": "dft", "known_error": "In our tests on 74 crystals, 83 quadrupole couplings of various elements lay typically 10% from the measured ones, and within 25% four times in five, though small ones can be far off."}, "notes": ["The gradients are for atoms at rest. Vzz is the tensor's principal value of largest size. A coupling is the size of eQVzz/h, for the isotope's tabulated quadrupole moment Q (Stone, IAEA, INDC(NDS)-0833, 2021). A site's number counts its element's sites in the structure's order.", "Spin–orbit coupling is left out, which can move the gradients at and beside Hf. In our tests it moved some heavy elements' by next to nothing, and Bi's in Bi₂Se₃ by over half."], "caution": "Some of these results are doubtful; see the notes after them.", "structure": {"cell": {"a": 5.364, "b": 3.745, "c": 7.674, "beta": 109.94}, "sites": [["Hf", "2e", 0.2162, 0.25, 0.4268], ["Hf", "2e", 0.7185, 0.25, 0.9287], ["Zn", "2e", 0.6259, 0.25, 0.291], ["Ge", "2e", 0.1317, 0.25, 0.7913]], "relaxed_in": "r²SCAN", "starting_structure": "a calculated one from the Alexandria database"}, "values": {"sites": {"Hf1": {"Vzz_1e21_V_per_m2": 6.01, "asymmetry": 0.89, "isotope": "177Hf", "quadrupole_coupling_size_MHz": 490, "highest_NQR_line_MHz": 96.0}, "Hf2": {"Vzz_1e21_V_per_m2": 3.68, "asymmetry": 0.04, "isotope": "177Hf", "quadrupole_coupling_size_MHz": 300, "highest_NQR_line_MHz": 64.3}, "Zn": {"Vzz_1e21_V_per_m2": 3.62, "asymmetry": 0.79, "Vzz_axis": "along b", "isotope": "67Zn", "quadrupole_coupling_size_MHz": 10.7, "highest_NQR_line_MHz": 2.92}, "Ge": {"Vzz_1e21_V_per_m2": 1.96, "asymmetry": 0.65, "isotope": "73Ge", "quadrupole_coupling_size_MHz": 9.28, "highest_NQR_line_MHz": 1.49}}}, "ground_state": {"method": "r²SCAN", "program": "dft", "energy_above_hull_meV_per_atom": 30, "magnetic_order": "none"}, "notes_on_the_results": {"notes": ["At Hf1, Hf2 and Ge, a coarser mesh of k-points may change the gradient by up to a quarter, or by 0.04 × 10²¹ V/m² where it is small.", "Where the asymmetry is near 1, Vzz's sign and axis say little."]}, "run_times": {"this_property": ["r²SCAN single point with electric field gradients, 2 runs (8 atoms): 37 s (1,296 k-points) and 67 s (2,688 k-points) on 16 vCPUs (AMD EPYC)."]}}